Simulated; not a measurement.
{"formula": "C9H10ClNO2", "space_group": "P-1", "property": "electric field gradients and quadrupole couplings", "method": {"name": "r²SCAN+rVV10", "program": "dft", "known_error": "In our tests on 74 crystals, 83 quadrupole couplings of various elements lay typically 10% from the measured ones, and within 25% four times in five, though small ones can be far off."}, "notes": ["The gradients are for atoms at rest. Vzz is the tensor's principal value of largest size. A coupling is the size of eQVzz/h, for the isotope's tabulated quadrupole moment Q (Stone, IAEA, INDC(NDS)-0833, 2021). A site's number counts its element's sites in the structure's order.", "Our tests had no ²H, and no ¹⁴N in a molecule. Where water or a CH₃, NH₃ or NH₄ group turns, a measured coupling is an average, and can be far smaller.", "The remaining notes are on the crystal's structure and ground state.", "In a crystal of molecules, the gap in r²SCAN+rVV10 was typically 35 to 45% narrower than by G₀W₀ in our tests."], "caution": "Some of these results are doubtful; see the notes after them.", "structure": {"cell": {"a": 7.085, "b": 8.17, "c": 8.444, "alpha": 78.08, "beta": 85.39, "gamma": 66.03}, "sites": [["C", "2i", 0.1402, 0.1866, 0.2067], ["C", "2i", 0.1624, 0.0079, 0.2124], ["C", "2i", 0.2215, 0.8838, 0.3552], ["C", "2i", 0.2299, 0.1205, 0.4835], ["C", "2i", 0.2576, 0.9361, 0.4949], ["C", "2i", 0.264, 0.1825, 0.6187], ["C", "2i", 0.3196, 0.814, 0.6435], ["C", "2i", 0.3208, 0.0585, 0.7637], ["C", "2i", 0.3488, 0.8763, 0.7749], ["H", "2i", 0.0953, 0.2913, 0.0984], ["H", "2i", 0.1325, 0.9689, 0.1052], ["H", "2i", 0.1635, 0.3685, 0.3238], ["H", "2i", 0.2391, 0.7443, 0.361], ["H", "2i", 0.2875, 0.3777, 0.6971], ["H", "2i", 0.309, 0.4635, 0.9371], ["H", "2i", 0.3428, 0.673, 0.6524], ["H", "2i", 0.3467, 0.105, 0.8678], ["H", "2i", 0.3956, 0.7834, 0.8901], ["H", "2i", 0.523, 0.4009, 0.8508], ["O", "2i", 0.2426, 0.3557, 0.5967], ["O", "2i", 0.3879, 0.3934, 0.8547], ["N", "2i", 0.1729, 0.2368, 0.338], ["Cl", "2i", 0.1758, 0.5969, 0.1319]], "relaxed_in": "r²SCAN+rVV10", "starting_structure": "a measured one from the Crystallography Open Database"}, "values": {"sites": {"C1": {"Vzz_1e21_V_per_m2": -3.65, "asymmetry": 0.96}, "C2": {"Vzz_1e21_V_per_m2": 2.82, "asymmetry": 0.26}, "C3": {"Vzz_1e21_V_per_m2": 4.37, "asymmetry": 0.13}, "C4": {"Vzz_1e21_V_per_m2": -2.46, "asymmetry": 0.07}, "C5": {"Vzz_1e21_V_per_m2": 2.73, "asymmetry": 0.4}, "C6": {"Vzz_1e21_V_per_m2": -2.98, "asymmetry": 0.12}, "C7": {"Vzz_1e21_V_per_m2": 2.27, "asymmetry": 0.38}, "C8": {"Vzz_1e21_V_per_m2": 2.3, "asymmetry": 0.21}, "C9": {"Vzz_1e21_V_per_m2": 3.42, "asymmetry": 0.17}, "H1": {"Vzz_1e21_V_per_m2": 2.68, "asymmetry": 0.06, "isotope": "2H", "quadrupole_coupling_size_MHz": 0.185, "highest_NQR_line_MHz": 0.142}, "H2": {"Vzz_1e21_V_per_m2": 2.87, "asymmetry": 0.04, "isotope": "2H", "quadrupole_coupling_size_MHz": 0.199, "highest_NQR_line_MHz": 0.151}, "H3": {"Vzz_1e21_V_per_m2": 2.79, "asymmetry": 0.13, "isotope": "2H", "quadrupole_coupling_size_MHz": 0.193, "highest_NQR_line_MHz": 0.151}, "H4": {"Vzz_1e21_V_per_m2": 2.73, "asymmetry": 0.02, "isotope": "2H", "quadrupole_coupling_size_MHz": 0.189, "highest_NQR_line_MHz": 0.143}, "H5": {"Vzz_1e21_V_per_m2": 2.54, "asymmetry": 0.17, "isotope": "2H", "quadrupole_coupling_size_MHz": 0.175, "highest_NQR_line_MHz": 0.139}, "H6": {"Vzz_1e21_V_per_m2": 3.4, "asymmetry": 0.13, "isotope": "2H", "quadrupole_coupling_size_MHz": 0.235, "highest_NQR_line_MHz": 0.184}, "H7": {"Vzz_1e21_V_per_m2": 2.87, "asymmetry": 0.08, "isotope": "2H", "quadrupole_coupling_size_MHz": 0.199, "highest_NQR_line_MHz": 0.153}, "H8": {"Vzz_1e21_V_per_m2": 2.85, "asymmetry": 0.07, "isotope": "2H", "quadrupole_coupling_size_MHz": 0.197, "highest_NQR_line_MHz": 0.151}, "H9": {"Vzz_1e21_V_per_m2": 2.83, "asymmetry": 0.06, "isotope": "2H", "quadrupole_coupling_size_MHz": 0.195, "highest_NQR_line_MHz": 0.149}, "H10": {"Vzz_1e21_V_per_m2": 3.49, "asymmetry": 0.13, "isotope": "2H", "quadrupole_coupling_size_MHz": 0.241, "highest_NQR_line_MHz": 0.189}, "O1": {"Vzz_1e21_V_per_m2": 14.6, "asymmetry": 0.53, "isotope": "17O", "quadrupole_coupling_size_MHz": 9.06, "highest_NQR_line_MHz": 2.59}, "O2": {"Vzz_1e21_V_per_m2": -13.9, "asymmetry": 0.74, "isotope": "17O", "quadrupole_coupling_size_MHz": 8.59, "highest_NQR_line_MHz": 2.37}, "N": {"Vzz_1e21_V_per_m2": 2.23, "asymmetry": 0.52, "isotope": "14N", "quadrupole_coupling_size_MHz": 1.1, "highest_NQR_line_MHz": 0.973}, "Cl": {"Vzz_1e21_V_per_m2": -1.77, "asymmetry": 0.48, "Vzz_axis": "at 63° to the line to its nearest atom, an H", "isotope": "35Cl", "quadrupole_coupling_size_MHz": 3.5, "highest_NQR_line_MHz": 1.81}}}, "ground_state": {"method": "r²SCAN+rVV10", "program": "dft", "energy_above_hull_meV_per_atom": 170, "magnetic_order": "none"}, "notes_on_the_results": {"notes": ["By Löwdin's projections, Cl's p orbital along the axis of Vzz holds 1.92 electrons, and the two across it 1.88 each on average. These counts move charge from anions to cations, so they compare only between sites with like neighbours, and to about 0.03 electron. In our tests an imbalance of under 0.2 electron followed the gradient poorly.", "Where the asymmetry is near 1, Vzz's sign and axis say little."]}, "run_times": {"this_property": ["r²SCAN+rVV10 single point with electric field gradients (46 atoms, 96 k-points): 18 s on 16 vCPUs (AMD EPYC).", "r²SCAN+rVV10 single point (46 atoms, 96 k-points): 33 s on 16 vCPUs (AMD EPYC).", "Together these used 14 vCPU-minutes."]}}